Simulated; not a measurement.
{"series": "Ions by the loss of NCMe from Al(NCMe)X3, in the gas", "what_changes": "the ligand X", "about": "These values are gathered from the members' own records, and the series may have further members that aren't given here. A pair of members is compared in the methods that have both. The methods disagree on it if two put it in opposite orders, each by more than any stated margin, and it's otherwise too close to tell if one is within that margin. Signs are counted likewise. A percentage is null where the mean size is within the margin. Agreement between methods doesn't show that they're right.", "quantities": [{"quantity": "the threshold at 0 K of dissociative ionisation, in eV", "methods_and_checks": ["A threshold is the least energy that an electron has to bring for the parts at rest, with no barrier or resonance calculated, and a negative one means that the step gives out energy. Single points in PySCF, in a triple-zeta basis with diffuse functions (quadruple zeta for CCSD(T)), on ωB97X-D3(BJ) structures, with a shared spin–orbit shift and, unless the value is vertical, zero-point energy. A member may never have been made. Each ion has the lowest form that any start reached. Other isomers weren't searched for, and may lie lower. The check that follows covers only the members that are marked as within it. On 16 measured thresholds of dissociative ionisation (of halomethanes, three hydrides and three carbonyls), ωB97M-V is off by a mean of 0.25 eV (2.1%), which passes the limit of 3% that was set beforehand, as do its trends."], "members": [{"member": "e⁻ + AlH3(NCMe) → AlH3⁺ + MeCN + 2 e⁻ (X = H)", "ωB97M-V": 11.23, "PBE0-D3(BJ)": 11.15, "r²SCAN-D4": 11.13, "B2GP-PLYP-D3(BJ)": 11.2, "CCSD(T)": 11.32}, {"member": "e⁻ + AlMe3(NCMe) → AlMe3⁺ + MeCN + 2 e⁻ (X = Me)", "ωB97M-V": 9.6, "PBE0-D3(BJ)": 9.49, "r²SCAN-D4": 9.43, "B2GP-PLYP-D3(BJ)": 9.58, "CCSD(T)": 9.71}, {"member": "e⁻ + AlF3(NCMe) → AlF3⁺ + MeCN + 2 e⁻ (X = F)", "note": "ωB97M-V is 0.41 eV from CCSD(T) for this value, so the main value is unsure.", "ωB97M-V": 15.49, "PBE0-D3(BJ)": 15.34, "r²SCAN-D4": 15.16, "B2GP-PLYP-D3(BJ)": 15.75, "CCSD(T)": 15.9}, {"member": "e⁻ + AlCl3(NCMe) → AlCl3⁺ + MeCN + 2 e⁻ (X = Cl)", "ωB97M-V": 12.6, "PBE0-D3(BJ)": 12.46, "r²SCAN-D4": 12.4, "B2GP-PLYP-D3(BJ)": 12.65, "CCSD(T)": 12.76}, {"member": "e⁻ + AlBr3(NCMe) → AlBr3⁺ + MeCN + 2 e⁻ (X = Br)", "ωB97M-V": 11.61, "PBE0-D3(BJ)": 11.48, "r²SCAN-D4": 11.46, "B2GP-PLYP-D3(BJ)": 11.63, "CCSD(T)": 11.73}], "agreement": {"margin": 0.05, "all methods": {"on_each_member's_sign": {"agree": 5, "disagree": 0}, "on_each_pair's_order": {"agree": 10, "disagree": 0}}, "PBE0-D3(BJ) against ωB97M-V": {"on_each_member's_sign": {"agree": 5, "disagree": 0}, "on_each_pair's_order": {"agree": 10, "disagree": 0}, "mean_difference": -0.122, "mean_absolute_difference_as_percent_of_the_mean_size": 1.0, "mean_absolute_difference_in_changes_between_members_as_percent_of_their_mean_size": 1.3}, "r²SCAN-D4 against ωB97M-V": {"on_each_member's_sign": {"agree": 5, "disagree": 0}, "on_each_pair's_order": {"agree": 10, "disagree": 0}, "mean_difference": -0.19, "mean_absolute_difference_as_percent_of_the_mean_size": 1.6, "mean_absolute_difference_in_changes_between_members_as_percent_of_their_mean_size": 3.9}, "B2GP-PLYP-D3(BJ) against ωB97M-V": {"on_each_member's_sign": {"agree": 5, "disagree": 0}, "on_each_pair's_order": {"agree": 10, "disagree": 0}, "mean_difference": 0.056, "mean_absolute_difference_as_percent_of_the_mean_size": 0.6, "mean_absolute_difference_in_changes_between_members_as_percent_of_their_mean_size": 4.9}, "CCSD(T) against ωB97M-V": {"on_each_member's_sign": {"agree": 5, "disagree": 0}, "on_each_pair's_order": {"agree": 10, "disagree": 0}, "mean_difference": 0.178, "mean_absolute_difference_as_percent_of_the_mean_size": 1.5, "mean_absolute_difference_in_changes_between_members_as_percent_of_their_mean_size": 5.2}}}, {"quantity": "the threshold at 0 K of dissociative attachment, with the electron on what remains, in eV", "methods_and_checks": ["A threshold is the least energy that an electron has to bring for the parts at rest, with no barrier or resonance calculated, and a negative one means that the step gives out energy. Single points in PySCF, in a triple-zeta basis with diffuse functions (quadruple zeta for CCSD(T)), on ωB97X-D3(BJ) structures, with a shared spin–orbit shift and, unless the value is vertical, zero-point energy. A member may never have been made. Each ion has the lowest form that any start reached. Other isomers weren't searched for, and may lie lower. Thresholds of attachment aren't checked against measurements."], "members": [{"member": "e⁻ + AlH3(NCMe) → AlH3⁻ + MeCN (X = H)", "ωB97M-V": 0.6, "PBE0-D3(BJ)": 0.43, "r²SCAN-D4": 0.4, "B2GP-PLYP-D3(BJ)": 0.6, "CCSD(T)": 0.49}, {"member": "e⁻ + AlMe3(NCMe) → AlMe3⁻ + MeCN (X = Me)", "ωB97M-V": 0.9, "PBE0-D3(BJ)": 0.74, "r²SCAN-D4": 0.72, "B2GP-PLYP-D3(BJ)": 0.86, "CCSD(T)": 0.76}, {"member": "e⁻ + AlF3(NCMe) → AlF3⁻ + MeCN (X = F)", "ωB97M-V": 0.5, "PBE0-D3(BJ)": 0.31, "r²SCAN-D4": 0.33, "B2GP-PLYP-D3(BJ)": 0.44, "CCSD(T)": 0.41}, {"member": "e⁻ + AlCl3(NCMe) → AlCl3⁻ + MeCN (X = Cl)", "ωB97M-V": -0.02, "PBE0-D3(BJ)": -0.19, "r²SCAN-D4": -0.19, "B2GP-PLYP-D3(BJ)": -0.06, "CCSD(T)": -0.1}, {"member": "e⁻ + AlBr3(NCMe) → AlBr3⁻ + MeCN (X = Br)", "ωB97M-V": -0.26, "PBE0-D3(BJ)": -0.41, "r²SCAN-D4": -0.42, "B2GP-PLYP-D3(BJ)": -0.28, "CCSD(T)": -0.34}], "agreement": {"margin": 0.05, "all methods": {"on_each_member's_sign": {"agree": 4, "disagree": 0, "too_close_to_tell": 1}, "on_each_pair's_order": {"agree": 10, "disagree": 0}}, "PBE0-D3(BJ) against ωB97M-V": {"on_each_member's_sign": {"agree": 4, "disagree": 0, "too_close_to_tell": 1}, "on_each_pair's_order": {"agree": 10, "disagree": 0}, "mean_difference": -0.168, "mean_absolute_difference_as_percent_of_the_mean_size": 36.8, "mean_absolute_difference_in_changes_between_members_as_percent_of_their_mean_size": 3.1}, "r²SCAN-D4 against ωB97M-V": {"on_each_member's_sign": {"agree": 4, "disagree": 0, "too_close_to_tell": 1}, "on_each_pair's_order": {"agree": 10, "disagree": 0}, "mean_difference": -0.176, "mean_absolute_difference_as_percent_of_the_mean_size": 38.6, "mean_absolute_difference_in_changes_between_members_as_percent_of_their_mean_size": 3.1}, "B2GP-PLYP-D3(BJ) against ωB97M-V": {"on_each_member's_sign": {"agree": 4, "disagree": 0, "too_close_to_tell": 1}, "on_each_pair's_order": {"agree": 10, "disagree": 0}, "mean_difference": -0.032, "mean_absolute_difference_as_percent_of_the_mean_size": 7.0, "mean_absolute_difference_in_changes_between_members_as_percent_of_their_mean_size": 4.8}, "CCSD(T) against ωB97M-V": {"on_each_member's_sign": {"agree": 4, "disagree": 0, "too_close_to_tell": 1}, "on_each_pair's_order": {"agree": 10, "disagree": 0}, "mean_difference": -0.1, "mean_absolute_difference_as_percent_of_the_mean_size": 21.9, "mean_absolute_difference_in_changes_between_members_as_percent_of_their_mean_size": 5.1}}}]}